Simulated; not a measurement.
{"formula": "LiTaO3", "space_group": "R-3", "property": "electric field gradients and quadrupole couplings", "method": {"name": "r²SCAN", "program": "dft", "known_error": "In our tests on 74 crystals, 83 quadrupole couplings of various elements lay typically 10% from the measured ones, and within 25% four times in five, though small ones can be far off."}, "notes": ["The gradients are for atoms at rest. Vzz is the tensor's principal value of largest size. A coupling is the size of eQVzz/h, for the isotope's tabulated quadrupole moment Q (Stone, IAEA, INDC(NDS)-0833, 2021).", "Spin–orbit coupling is left out, which can move the gradients at and beside Ta. In our tests it moved some heavy elements' by next to nothing, and Bi's in Bi₂Se₃ by over half.", "The remaining notes are on the crystal's structure and ground state.", "In a wide-gap oxide of Ti, V, Nb, Ta, Mo or W, the gap in r²SCAN is typically 0 to 15% below the measured edge of absorption, by our tests."], "structure": {"cell": {"a": 5.213, "c": 14.243}, "sites": [["Li", "6c", 0, 0, 0.1414], ["Ta", "6c", 0, 0, 0.3522], ["O", "18f", 0.0162, 0.3794, 0.9226]], "relaxed_in": "r²SCAN", "starting_structure": "a calculated one from the Open Quantum Materials Database"}, "values": {"sites": {"Li": {"Vzz_1e21_V_per_m2": 0.066, "asymmetry": 0.0, "Vzz_axis": "along c", "isotope": "7Li", "quadrupole_coupling_size_MHz": 0.063, "highest_NQR_line_MHz": 0.032}, "Ta": {"Vzz_1e21_V_per_m2": 17.3, "asymmetry": 0.0, "isotope": "181Ta", "quadrupole_coupling_size_MHz": 1329, "highest_NQR_line_MHz": 285}, "O": {"Vzz_1e21_V_per_m2": 1.57, "asymmetry": 0.47, "isotope": "17O", "quadrupole_coupling_size_MHz": 0.969, "highest_NQR_line_MHz": 0.279}}}, "ground_state": {"method": "r²SCAN", "program": "dft", "energy_above_hull_meV_per_atom": 53, "magnetic_order": "none"}, "notes_on_the_results": {"notes": ["The remaining notes are on the crystal's structure and ground state.", "The crystal lies 53 meV per atom above another structure of this formula, a measured one (COD 2101846) in space group R3c."]}, "run_times": {"this_property": ["r²SCAN single point with electric field gradients (10 atoms, 7×7×7 k-mesh): 9 s on 4 vCPUs (AMD EPYC)."]}}